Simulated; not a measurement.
{"formula": "Cd4BeS5", "space_group": "I-4", "property": "elastic stiffness", "method": {"name": "r²SCAN, from the stresses under strains of about 1% with the atoms relaxed, at 0 K", "program": "dft", "known_error": "In our tests of r²SCAN on semiconductors and insulators without moments, the bulk modulus was typically 6% from the measured one (167 crystals), and the shear modulus 4%, mostly too high (57)."}, "notes": ["The constants are the independent ones, in Voigt's notation, with x along a and y in the plane of a and b.", "The first three moduli are a polycrystal's, as Hill's means of Reuss's and Voigt's bounds, and they give the sound speeds and the Debye temperature. The hydrostatic bulk modulus is a single crystal's, in the limit of zero pressure. The minimum conductivity is Cahill's estimate of what vibrations alone would carry in the same solid fully disordered, at high temperature, and isn't the crystal's.", "An elastically stable crystal can still have unstable vibrations.", "The remaining notes are on the crystal's structure and ground state.", "The gap in r²SCAN is typically 20 to 30% too narrow, by our tests."], "structure": {"cell": {"a": 8.922, "c": 5.691}, "sites": [["Cd", "8g", 0.1045, 0.2902, 0.4999], ["Be", "2a", 0, 0, 0], ["S", "2c", 0, 0.5, 0.25], ["S", "8g", 0.0837, 0.8217, 0.786]], "relaxed_in": "r²SCAN", "starting_structure": "a calculated one, made by putting other elements into a structure from the Materials Project or the Crystallography Open Database and relaxing it with the learned potential PET-OMat"}, "values": {"bulk_modulus_GPa": 66.3, "shear_modulus_GPa": 23.1, "young_modulus_GPa": 62.2, "poisson_ratio": 0.34, "elastically_stable": true, "elastic_constants_GPa": {"C11": 90.8, "C12": 49.7, "C13": 57.2, "C33": 87.0, "C44": 32.3, "C66": 25.8, "C16": 9.1}, "density_g_per_cm3": 4.54, "hydrostatic_bulk_modulus_GPa": 66.3, "bulk_modulus_bounds_GPa": [66.3, 66.3], "shear_modulus_bounds_GPa": [21.2, 25.0], "universal_anisotropy_index": 0.9, "bulk_over_shear_modulus": 2.86, "young_moduli_along_x_y_z_GPa": [45.3, 45.3, 40.4], "linear_compressibilities_along_x_y_z_per_TPa": [5.25, 5.25, 4.6], "longitudinal_sound_speed_km_per_s": 4.63, "transverse_sound_speed_km_per_s": 2.26, "mean_sound_speed_km_per_s": 2.54, "debye_temperature_K": 267, "minimum_lattice_thermal_conductivity_W_per_m_K": 0.64}, "ground_state": {"method": "r²SCAN", "program": "dft", "energy_above_hull_meV_per_atom": 25, "magnetic_order": "none"}, "run_times": {"this_property": ["r²SCAN relaxation in a fixed cell for the elastic constants, 4 runs (10 atoms, 96 k-points, 4 steps): 11 to 19 s each on 16 vCPUs (AMD EPYC), summing to 60 s.", "r²SCAN relaxation in a fixed cell for the elastic constants (10 atoms, 96 k-points, 2 steps): 16 s on 4 vCPUs (AMD EPYC).", "Together these used 17 vCPU-minutes."]}}